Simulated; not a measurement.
{"formula": "SrAl2Se2S2", "space_group": "Cccm", "property": "spin–orbit splittings at the band edges", "method": {"name": "r²SCAN with spin–orbit coupling", "program": "dft", "known_error": "In our tests on 11 semiconductors with no atom heavier than tellurium, r²SCAN's split-off energies were typically 5% under the measured ones (in Carrier and Wei, arXiv:cond-mat/0403409), while its gaps are usually too narrow, and its spin splittings have had only one test against measurement (Sakano et al., arXiv:1205.3005)."}, "notes": ["The bands, and so the gap, were made self-consistent with spin–orbit coupling, with no atom moved.", "The crystal has an inversion, which with time reversal keeps every level twofold, so no band's spins are split.", "Coordinates of k are in the reciprocal axes of the conventional cell.", "The remaining notes are on the crystal's structure and ground state.", "The gap in r²SCAN+rVV10 is typically 20 to 30% too narrow, by our tests."], "values": {"r²SCAN_gap_without_the_coupling_eV": 3.95, "r²SCAN_gap_with_the_coupling_eV": 3.93, "valence_top_at": "near k = (0, 0.42, 0)", "conduction_bottom_at": "near k = (0, 0, 0.17)", "valence_spin_splitting_meV": 0, "valence_spin_splitting_coefficient_α_eV_Å": 0, "conduction_spin_splitting_meV": 0, "conduction_spin_splitting_coefficient_α_eV_Å": 0}, "structure": {"cell": {"a": 6.079, "b": 10.658, "c": 10.779}, "sites": [["Sr", "4a", 0, 0, 0.25], ["Al", "8l", 0.0076, 0.2616, 0], ["Se", "8k", 0.25, 0.25, 0.3322], ["S", "8l", 0.231, 0.0893, 0]], "relaxed_in": "r²SCAN+rVV10", "starting_structure": "a calculated one, made by putting other elements into a structure from the Materials Project or the Crystallography Open Database and relaxing it with the learned potential PET-OMat"}, "ground_state": {"method": "r²SCAN+rVV10", "program": "dft", "energy_above_hull_meV_per_atom": 11, "magnetic_order": "none"}, "notes_on_the_results": {"notes": ["Without the coupling, neither edge is a threefold level that lies clear of the other bands, so no split-off energy is given."]}, "run_times": {"this_property": ["r²SCAN single point, 2 runs (14 atoms): 14 s (32 k-points) and 14 s (108 k-points) on 4 vCPUs (AMD EPYC).", "r²SCAN single point with band energies (14 atoms, 32 k-points, bands at 57 k-points): 10 s on 16 vCPUs (AMD EPYC).", "r²SCAN single point with band energies, 2 runs (14 atoms, 32 k-points): 12 s (bands at 11 k-points) and 13 s (bands at 7 k-points) on 4 vCPUs (AMD EPYC).", "r²SCAN+SOC single point with band energies (14 atoms, 32 k-points, with a search for the band edges over many further k-points): 15 s on 16 vCPUs (AMD EPYC).", "Together these used 10 vCPU-minutes."]}}